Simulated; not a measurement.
{"formula": "LaRhIrGa2", "space_group": "I-4m2", "property": "Mössbauer parameters", "of": {"nucleus": "193Ir"}, "method": {"name": "r²SCAN", "program": "dft", "known_error": "These runs use's own PAW data, which differ from the ground state's."}, "notes": ["Spin–orbit coupling is left out, which can move the gradients at and beside Ir. In our tests it moved some heavy elements' by next to nothing, and Bi's in Bi₂Se₃ by over half."], "structure": {"cell": {"a": 4.311, "c": 10.13}, "sites": [["La", "2a", 0, 0, 0], ["Rh", "2c", 0, 0.5, 0.25], ["Ir", "2d", 0, 0.5, 0.75], ["Ga", "4e", 0, 0, 0.3689]], "relaxed_in": "r²SCAN", "starting_structure": "a calculated one from the Alexandria database"}, "values": {"sites": {"Ir": {"isomer_shift_mm_per_s": -0.04, "quadrupole_splitting_mm_per_s": 1.51, "Vzz_1e21_V_per_m2": 9.78, "asymmetry": 0, "Vzz_axis": "along c"}}}, "ground_state": {"method": "r²SCAN", "program": "dft", "energy_above_hull_meV_per_atom": 0, "magnetic_order": "none"}, "notes_on_the_results": {"notes": ["The parameters are for atoms at rest. Velocities are for the γ ray of 73 keV. The splitting has the sign of eQVzz, for the ground level's tabulated quadrupole moment Q of +751 mb (Stone, IAEA, INDC(NDS)-0833, 2021).", "By Löwdin's projections in the DFT code, Ir's d orbitals hold 8.08 electrons, and dxy + dx²−y² − (dxz + dyz)/2 − dz² is −0.14, with z along the axis of Vzz. These counts move charge from anions to cations, so they compare only between sites with like neighbours, and to about 0.03 electron. A positive imbalance makes Vzz more positive, but uneven p orbitals, which aren't counted, often outweigh it.", "The isomer shift is against Ir metal, from the density at the nucleus by a straight line that is fitted to the measured shifts of 7 sites. So few sites make the known error itself unsure, and five of them are complex ions, which we calculated in salts of our own choice."]}, "run_times": {"this_property": ["r²SCAN single point with electric field gradients (5 atoms, 4,608 k-points): 80 s on 4 vCPUs (Intel Xeon).", "r²SCAN single point with electric field gradients on a coarser k-mesh as a check (5 atoms, 2,025 k-points): 25 s on 4 vCPUs (Intel Xeon).", "r²SCAN single point (5 atoms, 972 k-points): 21 s on 4 vCPUs (AMD EPYC).", "Together these used 8.4 vCPU-minutes."]}}